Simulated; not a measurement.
{"formula": "C4H5N2SCl", "space_group": "Cmcm", "property": "electric field gradients and quadrupole couplings", "method": {"name": "r²SCAN+rVV10", "program": "dft", "known_error": "In our tests on 74 crystals, 83 quadrupole couplings of various elements lay typically 10% from the measured ones, and within 25% four times in five, though small ones can be far off."}, "notes": ["The gradients are for atoms at rest. Vzz is the tensor's principal value of largest size. A coupling is the size of eQVzz/h, for the isotope's tabulated quadrupole moment Q (Stone, IAEA, INDC(NDS)-0833, 2021). A site's number counts its element's sites in the structure's order.", "Our tests had no ²H, and no ¹⁴N in a molecule. Where water or a CH₃, NH₃ or NH₄ group turns, a measured coupling is an average, and can be far smaller.", "The remaining notes are on the crystal's structure and ground state.", "In a crystal of molecules, the gap in r²SCAN+rVV10 was typically 35 to 45% narrower than by G₀W₀ in our tests."], "caution": "Some of these results are doubtful; see the notes after them.", "values": {"sites": {"C1": {"Vzz_1e21_V_per_m2": 2.28, "asymmetry": 0.61}, "C2": {"Vzz_1e21_V_per_m2": -2.28, "asymmetry": 0.7}, "C3": {"Vzz_1e21_V_per_m2": 4.37, "asymmetry": 0.83}, "H1": {"Vzz_1e21_V_per_m2": 2.63, "asymmetry": 0.08, "isotope": "2H", "quadrupole_coupling_size_MHz": 0.182, "highest_NQR_line_MHz": 0.14}, "H2": {"Vzz_1e21_V_per_m2": 2.7, "asymmetry": 0.05, "isotope": "2H", "quadrupole_coupling_size_MHz": 0.187, "highest_NQR_line_MHz": 0.142}, "H3": {"Vzz_1e21_V_per_m2": 2.36, "asymmetry": 0.16, "isotope": "2H", "quadrupole_coupling_size_MHz": 0.163, "highest_NQR_line_MHz": 0.129}, "N": {"Vzz_1e21_V_per_m2": 3.37, "asymmetry": 0.52, "isotope": "14N", "quadrupole_coupling_size_MHz": 1.67, "highest_NQR_line_MHz": 1.46}, "S": {"Vzz_1e21_V_per_m2": 19.4, "asymmetry": 0.99, "isotope": "33S", "quadrupole_coupling_size_MHz": 32.5, "highest_NQR_line_MHz": 18.7}, "Cl": {"Vzz_1e21_V_per_m2": 5.43, "asymmetry": 0.26, "Vzz_axis": "along a (towards a neighbouring H)", "isotope": "35Cl", "quadrupole_coupling_size_MHz": 10.7, "highest_NQR_line_MHz": 5.43}}}, "structure": {"cell": {"a": 8.011, "b": 12.893, "c": 6.345}, "sites": [["C", "4c", 0, 0.0625, 0.25], ["C", "4c", 0, 0.2809, 0.25], ["C", "8g", 0.1461, 0.1191, 0.25], ["H", "4c", 0, -0.0216, 0.25], ["H", "8g", 0.2306, 0.5842, 0.25], ["H", "8g", 0.2577, 0.2609, 0.25], ["N", "8g", 0.1429, 0.2224, 0.25], ["S", "4c", 0, 0.4091, 0.25], ["Cl", "4c", 0, 0.7926, 0.25]], "relaxed_in": "r²SCAN+rVV10", "starting_structure": "a measured one from the Crystallography Open Database"}, "ground_state": {"method": "r²SCAN+rVV10", "program": "dft", "energy_above_hull_meV_per_atom": 220, "magnetic_order": "none"}, "notes_on_the_results": {"notes": ["By Löwdin's projections, Cl's p orbital along the axis of Vzz holds 1.80 electrons, and the two across it 1.95 each on average. These counts move charge from anions to cations, so they compare only between sites with like neighbours, and to about 0.03 electron. In our tests an imbalance of under 0.2 electron followed the gradient poorly.", "Where the asymmetry is near 1, Vzz's sign and axis say little."]}, "run_times": {"this_property": ["r²SCAN+rVV10 single point with electric field gradients (26 atoms, 120 k-points): 8 s on 16 vCPUs (AMD EPYC).", "r²SCAN+rVV10 single point (26 atoms, 120 k-points): 12 s on 16 vCPUs (AMD EPYC).", "Together these used 5.3 vCPU-minutes."]}}